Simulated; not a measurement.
{"formula": "Na2AsH", "space_group": "I4mm", "property": "band gap", "method": {"name": "HSE06, without phonons or spin–orbit coupling, but for the values that name the coupling", "program": "dft", "known_error": "In our tests on 150 semiconductors to which it gave 1 to 4 eV, HSE06 missed the measured gap by 0.3 eV on average, and was up to about 1 eV too narrow in ionic ones."}, "notes": ["In our tests on 16 gaps under 4 eV, HSE06 with the coupling was 0.2 eV narrower than measured on average, and it can be 1 eV narrower in an ionic crystal."], "structure": {"cell": {"a": 5.13, "c": 6.574}, "sites": [["Na", "4b", 0, 0.5, 0], ["As", "2a", 0, 0, 0.2426], ["H", "2a", 0, 0, 0.4764]], "relaxed_in": "r²SCAN", "starting_structure": "a calculated one from the Alexandria database"}, "values": {"band_gap_eV": 1.72, "gap_type": "direct", "valence_top_at": "Γ", "conduction_bottom_at": "Γ", "least_direct_gap_eV": 1.72, "band_gap_with_spin_orbit_eV": 1.64}, "ground_state": {"method": "r²SCAN", "program": "dft", "energy_above_hull_meV_per_atom": 0, "band_gap_eV": 1.49, "magnetic_order": "none"}, "notes_on_the_results": {"notes": ["The gap with spin–orbit coupling is HSE06's, less the 0.08 eV that the coupling takes from the gap in r²SCAN on this structure."]}, "run_times": {"this_property": ["HSE06 single point with band energies (4 atoms, 6×6×6 k-mesh, bands at 1 k-point): 12 s on 16 vCPUs (Intel Xeon).", "r²SCAN+SOC single point with band energies (4 atoms, 5×5×5 k-mesh, with a search for the band edges over many further k-points): 3 s on 16 vCPUs (AMD EPYC).", "Together these used 4.0 vCPU-minutes.", "Of these, the runs added for a study of the band edges with spin–orbit coupling (methods run: r²SCAN+SOC) used 48 vCPU-seconds.", "A calculation may also rest on runs that weren't added for it."]}}